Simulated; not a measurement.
{"formula": "YFeCuGe2", "space_group": "I-4m2", "property": "Bader charges", "method": {"name": "r²SCAN, with Bader's analysis of the density", "program": "our DFT code", "known_error": "In our tests on over 100 crystals, our DFT code's and VASP's mean charges of an element differed by 0.01 e in the median, and by about 0.3 e at most, in perchlorates, where our DFT code's match a calculation with all the electrons."}, "notes": ["A Bader charge is not an oxidation state: in a salt it's usually smaller, and in an alloy it also counts how the atoms share the space.", "Our own script averages the atoms' charges, and gives any maximum of the density on a bond between two like atoms of a non-metal or metalloid to those atoms.", "Electrons between the atoms, as in an electride, count as an atom's unless the density has a maximum there.", "The remaining notes are on the crystal's structure and ground state.", "r²SCAN puts the magnetic metals Cr, Fe and Co too low in energy beside many of their compounds, so one that has been made can seem unstable, most of all where that element is among its competing phases.", "r²SCAN can give a metal moments that are too large, or that the real one lacks, and can choose the wrong order."], "caution": "The crystal's structure or ground state is in some doubt; see the notes after the results.", "structure": {"cell": {"a": 4.063, "c": 10.172}, "sites": [["Y", "2a", 0, 0, 0], ["Fe", "2c", 0, 0.5, 0.25], ["Cu", "2d", 0, 0.5, 0.75], ["Ge", "4e", 0, 0, 0.3763]], "relaxed_in": "r²SCAN", "starting_structure": "a calculated one from the Open Quantum Materials Database"}, "values": {"mean_charges_e": {"Y": 1.71, "Fe": 0.09, "Cu": -0.22, "Ge": -0.79}, "mean_basin_volumes_Å3": {"Y": 15.7, "Fe": 13.9, "Cu": 14.2, "Ge": 20.1}}, "ground_state": {"method": "r²SCAN", "program": "our DFT code", "energy_above_hull_meV_per_atom": 32, "magnetic_order": "antiferromagnetic"}, "notes_on_the_results": {"notes": ["The remaining notes are on the crystal's structure and ground state.", "In its magnetic order, a distortion strains the crystal by up to 0.3%, which is averaged out in the structure that is given."]}, "run_times": {"this_property": ["Our DFT code, r²SCAN single point with Bader charges (10 atoms, 560 k-points, spin-polarised): 60 s on 16 vCPUs (AMD EPYC)."]}}